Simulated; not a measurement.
{"formula": "BaIr4B4", "space_group": "P4_2/n", "property": "plasma frequency and Fermi velocity", "method": {"name": "r²SCAN", "program": "The DFT code and BoltzTraP2 26.3.1", "known_error": "In our tests on 28 metals, its plasma frequencies missed the measured ones by 13% in the median and were mostly too high, most of all in the magnets Fe and FeSn, at 1.7 and 2.6 times the measured."}, "notes": ["BoltzTraP2 interpolated the bands from 130 irreducible k-points. The sums over the Fermi surface are at 300 K, without spin–orbit coupling. The plasma frequency is Drude's, unscreened. All electrons are taken to have one mean free path λ, which isn't calculated. Correlations that make electrons heavier are left out."], "caution": "The crystal's structure or ground state is in some doubt; see the notes after the results.", "structure": {"origin_choice": 2, "cell": {"a": 7.853, "c": 3.923}, "sites": [["Ba", "2a", 0.25, 0.25, 0.25], ["Ir", "8g", 0.0961, 0.6401, 0.1511], ["B", "8g", 0.0302, 0.9088, 0.1492]], "relaxed_in": "r²SCAN", "starting_structure": "a calculated one from the Alexandria database"}, "values": {"plasma_frequency_eV": 2.79, "rms_fermi_velocity_1e5_m_per_s": 2.84, "resistivity_times_mean_free_path_1e-16_ohm_m2": 21.3, "lowest_plasma_frequency_eV": 1.69, "highest_plasma_frequency_eV": 4.2, "resistivity_times_mean_free_path_along_best_axis_1e-16_ohm_m2": 11.3, "resistivity_times_mean_free_path_along_worst_axis_1e-16_ohm_m2": 38.3}, "ground_state": {"method": "r²SCAN", "program": "dft", "energy_above_hull_meV_per_atom": 39, "magnetic_order": "none"}, "notes_on_the_results": {"notes": ["The plasma frequency is 1.69 eV in the ab plane and 4.20 along c, with a root mean square of 2.79. On their own k-mesh, these sums have 0.50 states per eV and atom at the Fermi level.", "The resistivity times λ is 38.3 × 10⁻¹⁶ Ω m² in the ab plane and 11.3 along c, with a harmonic mean of 21.3.", "The remaining notes are on the crystal's structure and ground state.", "The crystal lies 39 meV per atom above another structure of this formula, one from our own calculations in space group P-1."]}, "run_times": {"this_property": ["r²SCAN single point with band energies, 3 runs (18 atoms, 180 k-points): from 12 s (bands at 49 k-points) to 21 s (bands at 320 k-points) on 16 vCPUs (AMD EPYC), summing to 46 s.", "BoltzTraP2, band interpolation and Boltzmann transport, 2 runs (18 atoms, 5 bands): 3 s (49 irreducible k-points) and 3 s (130 irreducible k-points) on 4 vCPUs (Intel Xeon).", "Together these used 13 vCPU-minutes."]}}